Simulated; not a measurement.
{"formula": "Ba2UCu2As4", "space_group": "C2/m", "property": "electric field gradients and quadrupole couplings", "method": {"name": "r²SCAN+rVV10", "program": "dft", "known_error": "In our tests on 74 crystals, none a known magnet or with a U, 83 quadrupole couplings lay typically 10% from the measured ones, but small ones can be far off, and in four salts with nearly degenerate d orbitals Fe's Mössbauer splittings were mostly 1.6 to 3 times too large."}, "notes": ["The gradients are for atoms at rest. Vzz is the tensor's principal value of largest size. A coupling is the size of eQVzz/h, for the isotope's tabulated quadrupole moment Q (Stone, IAEA, INDC(NDS)-0833, 2021). A site's number counts its element's sites in the structure's order.", "Spin–orbit coupling is left out, which can move the gradients at and beside U. In our tests it moved some heavy elements' by next to nothing, and Bi's in Bi₂Se₃ by over half.", "The gradients are those of the magnetic state, whose order, uneven filling of the orbitals or slight distortion can give a site a gradient or an asymmetry that the structure's symmetry forbids. Where it makes a site's atoms differ, the largest is given. An NQR line leaves out the hyperfine field of that order, which would split it.", "The remaining notes are on the crystal's structure and ground state.", "A partly filled 5f shell has several states in r²SCAN, and a calculation can end in one that is up to 0.1 eV per atom above the lowest, with another gap and another ranking of the magnetic orders. In our tests, r²SCAN's volumes for metals with moments on uranium ran from 4% too small to 7% too large.", "DFT can miss strong correlation in the 5f bands of uranium, so the real states at the Fermi level may be quite different.", "r²SCAN+rVV10 can give a metal moments that are too large, or that the real one lacks, and can choose the wrong order."], "caution": "Some of these results are doubtful; see the notes after them.", "structure": {"cell": {"a": 15.205, "b": 4.13, "c": 7.537, "beta": 109.76}, "sites": [["Ba", "4i", 0.1372, 0, 0.5797], ["U", "2a", 0, 0, 0], ["Cu", "4i", 0.3203, 0, 0.0178], ["As", "4i", 0.1988, 0, 0.1694], ["As", "4i", 0.4832, 0, 0.2425]], "relaxed_in": "r²SCAN+rVV10", "starting_structure": "a calculated one from the Alexandria database"}, "values": {"sites": {"Ba": {"Vzz_1e21_V_per_m2": -5.38, "asymmetry": 0.06, "isotope": "137Ba", "quadrupole_coupling_size_MHz": 30.7, "highest_NQR_line_MHz": 15.4}, "U": {"Vzz_1e21_V_per_m2": null}, "Cu": {"Vzz_1e21_V_per_m2": -2.21, "asymmetry": 0.17, "Vzz_axis": "towards a neighbouring As", "isotope": "63Cu", "quadrupole_coupling_size_MHz": 11.7, "highest_NQR_line_MHz": 5.9}, "As1": {"Vzz_1e21_V_per_m2": -12.7, "asymmetry": 0.24, "isotope": "75As", "quadrupole_coupling_size_MHz": 95.7, "highest_NQR_line_MHz": 48.3}, "As2": {"Vzz_1e21_V_per_m2": 7.61, "asymmetry": 0.62, "isotope": "75As", "quadrupole_coupling_size_MHz": 57.2, "highest_NQR_line_MHz": 30.4}}}, "ground_state": {"method": "r²SCAN+rVV10", "program": "dft", "energy_above_hull_meV_per_atom": 2, "magnetic_order": "antiferromagnetic"}, "notes_on_the_results": {"notes": ["In 10²¹ V/m², Vzz comes out as −12.1 (asymmetry 0.89) at U. That isn't given as a value, since the f shell may be partly filled, and this calculation can't be relied on for which of its orbitals are filled.", "By Löwdin's projections, Cu's d orbitals hold 9.69 electrons, and dxy + dx²−y² − (dxz + dyz)/2 − dz² is −0.04, with z along the axis of Vzz. These counts move charge from anions to cations, so they compare only between sites with like neighbours, and to about 0.03 electron. A positive imbalance makes Vzz more positive, but uneven p orbitals, which aren't counted, often outweigh it.", "At Ba, As1 and As2, a coarser mesh of k-points may change the gradient by up to a quarter, or by 0.04 × 10²¹ V/m² where it is small.", "Where the asymmetry is near 1, Vzz's sign and axis say little.", "The remaining notes are on the crystal's structure and ground state.", "The ground state's moments on uranium are the spins alone, without the orbital moments that spin–orbit coupling brings. The real moments on uranium, and their order, may be quite different, and in many such metals they vanish."]}, "run_times": {"this_property": ["r²SCAN+rVV10 single point with electric field gradients, 2 runs (18 atoms, spin-polarised): 68 s (216 k-points) and 3.0 min (448 k-points) on 16 vCPUs (AMD EPYC).", "r²SCAN+rVV10 single point (18 atoms, 216 k-points, spin-polarised): 2.0 min on 16 vCPUs (AMD EPYC).", "Together these used 98 vCPU-minutes."]}}